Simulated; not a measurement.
{"formula": "C10H11NO8Zn", "space_group": "P2_1", "property": "refractive index and optical absorption", "method": {"name": "r²SCAN+rVV10 by independent particles, moved to HSE06's gap, without excitons, local fields, phonons or spin–orbit coupling", "program": "dft", "known_error": "In our tests on 54 crystals with direct gaps over 1.2 eV, it missed the refractive index measured below the gap by 3% on average, while Abbe numbers were about a quarter too high, and absorption near the edge was often only half the measured."}, "notes": ["Local fields would lower the index and the absorption most for light polarised perpendicular to its layers. In our tests on four layered semiconductors, that index less the one within the layers was 0.2 to 0.6 too high, so a large birefringence may be half the real one, and a small one many times too small or of the wrong sign.", "The onsets share the error of HSE06's gap. In our tests on 150 semiconductors to which it gave 1 to 4 eV, HSE06 missed the measured gap by 0.3 eV on average, and was up to about 1 eV too narrow in ionic ones.", "Coordinates of k are in the reciprocal axes of the conventional cell.", "The remaining notes are on the crystal's structure and ground state.", "The gap in r²SCAN+rVV10 is typically 20 to 30% too narrow, by our tests."], "structure": {"cell": {"a": 4.842, "b": 9.745, "c": 11.302, "beta": 95.07}, "sites": [["N", "2a", 0.1843, 0.0073, 0.2777], ["H", "2a", 0.0337, 0.1355, 0.7027], ["H", "2a", -0.0175, -0.0075, 0.2454], ["H", "2a", 0.0192, 0.0921, 0.0603], ["H", "2a", 0.1151, 0.2576, 0.6261], ["H", "2a", 0.0394, 0.9662, 0.4425], ["H", "2a", 0.1663, 0.3855, 0.3889], ["H", "2a", 0.2255, 0.1206, 0.4398], ["H", "2a", 0.5021, 0.0711, 0.677], ["H", "2a", 0.3499, 0.5493, 0.2008], ["H", "2a", 0.3686, 0.6624, 0.6453], ["H", "2a", 0.3595, 0.9016, 0.9619], ["Zn", "2a", 0.3457, 0.805, 0.2365], ["C", "2a", 0.0938, 0.8651, 0.7491], ["C", "2a", 0.1804, 0.295, 0.92], ["C", "2a", 0.2033, 0.1441, 0.0995], ["C", "2a", 0.2181, 0.0149, 0.4075], ["C", "2a", 0.3213, 0.248, 0.0359], ["C", "2a", 0.3129, 0.1119, 0.2144], ["C", "2a", 0.3365, 0.7856, 0.8003], ["C", "2a", 0.4553, 0.6826, 0.7353], ["C", "2a", 0.4479, 0.8186, 0.9143], ["C", "2a", 0.5261, 0.4378, 0.5409], ["O", "2a", 0.009, 0.8322, 0.6384], ["O", "2a", -0.0163, 0.9544, 0.8054], ["O", "2a", 0.0442, 0.7048, 0.3522], ["O", "2a", 0.0727, 0.7637, 0.0987], ["O", "2a", 0.312, 0.3677, 0.8509], ["O", "2a", 0.4203, 0.3499, 0.6055], ["O", "2a", 0.4327, 0.465, 0.4367], ["O", "2a", 0.4947, 0.6067, 0.2412]], "relaxed_in": "r²SCAN+rVV10", "starting_structure": "a measured one from the Crystallography Open Database"}, "values": {"refractive_index_at_long_wavelengths": 1.77, "electronic_permittivity": 3.13, "refractive_index_at_589_nm": 1.82, "refractive_index_at_589_nm_by_polarisation": {"along b": 1.75, "at 37° from a": 1.77, "at 42° from c": 1.92}, "birefringence_at_long_wavelengths": 0.138, "birefringence_at_589_nm": 0.164, "abbe_number": 21, "onset_of_direct_absorption_at_1_per_μm_eV": 3.69, "onset_above_band_gap_eV": 0.0, "onset_of_direct_absorption_at_10_per_μm_eV": 3.7, "direct_absorption_at_589_nm_per_μm": 0, "efficiency_of_an_ideal_solar_cell_0.5_μm_thick_by_direct_absorption_percent": 0.6}, "ground_state": {"method": "r²SCAN+rVV10", "program": "dft", "energy_above_hull_meV_per_atom": 133, "magnetic_order": "none"}, "notes_on_the_results": {"notes": ["Every transition is moved up by 0.85 eV, which makes the least direct gap 3.69 eV, as in HSE06. That is also its band gap, to within 0.02 eV.", "The transition across r²SCAN+rVV10's least direct gap, at a point near k = (0.5, 0.17, −0.5), is weak: its Kane energy 2|p|²/m is 0.62 eV, as a mean over polarisations. The first transition at that point whose mean Kane energy is 1 eV or more lies 1.06 eV higher. But absorption is strong just above that gap, so the transition across the least direct gap doesn't describe the edge.", "Some polarisation reaches 1 per μm at 3.69 eV, and at 4.38 eV all of them do, a spread of 0.69 eV. The first polarisation lies at 31° from a and the last at 25° from a, 56° apart.", "Up to 11 eV, the mean ε₂, smoothed by 0.1 eV, has 6 peaks, of which the lowest in energy and the most prominent are 0.99 at 3.8 eV, 2.1 at 4.9 eV, 2.6 at 5.9 eV and 2.4 at 6.4 eV."]}, "run_times": {"this_property": ["HSE06 single point with band energies (62 atoms, 20 k-points, bands at 7 k-points): 56 s on 32 vCPUs (AMD EPYC).", "r²SCAN+rVV10 single point with independent-particle optics (62 atoms, 45 k-points, 254 bands, k·p interpolation between the k-points): 72 s on 16 vCPUs (AMD EPYC).", "r²SCAN+rVV10 single point with independent-particle optics (62 atoms, 45 k-points, 1 k-point for the optics, 84 empty bands): 53 s on 16 vCPUs (AMD EPYC).", "Together these used 63 vCPU-minutes."]}}